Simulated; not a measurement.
{"formula": "BeCN2", "space_group": "I-4m2", "property": "point defect", "of": {"defect": "O on N's site"}, "method": {"name": "DD-RSH-CAM supercell at one k-point, with the atoms held where r²SCAN left them after a search in PBEsol, and corrected for its size", "program": "VASP 6.6.1, with our DFT code for the band gap and the permittivities, and pydefect 0.10.1 for the correction", "known_error": "Seventeen donors' levels were 0.19 eV from measured ones on average, but the six deeper than 0.1 eV were 0.4 off and the worst 1.7."}, "notes": ["Charges from +1 to −3 were calculated, in a supercell of 80 atoms whose images lie 9.5 Å apart. There, at one mean-value k-point, away from Γ, VASP relaxed 14 defect structures with PBEsol, and then, with r²SCAN, the best at each charge that the defect held. A relaxation stops, often at its first step in the second functional, once it is predicted to gain under 4 meV more in the first or 8 meV in the second, and that gain is counted. One that runs out of steps may have up to 50 meV left. The size correction (after Kumagai and Oba) uses a static permittivity of 4.4 to 10.4 by axis.", "Only the nearest neighbours are listed, so longer bonds may be left out.", "The remaining notes are on the crystal's structure and ground state.", "The gap in r²SCAN is typically 20 to 30% too narrow, by our tests."], "caution": "Some of these results are doubtful; see the notes after them.", "values": {"host_band_gap_eV": 6.46, "stable_charges": [1, -1, -2, -3], "transition_levels": [{"charges": "+1/-1", "above_valence_band_eV": 3.02, "below_conduction_band_eV": 3.44}, {"charges": "-1/-2", "above_valence_band_eV": 5.43, "below_conduction_band_eV": 1.03}, {"charges": "-2/-3", "above_valence_band_eV": 5.78, "below_conduction_band_eV": 0.69}]}, "structure": {"cell": {"a": 2.97, "c": 8.571}, "sites": [["Be", "2a", 0, 0, 0], ["C", "2c", 0, 0.5, 0.25], ["N", "4f", 0, 0.5, 0.1076]], "relaxed_in": "r²SCAN", "starting_structure": "a calculated one from the Alexandria database"}, "ground_state": {"method": "r²SCAN", "program": "our DFT code", "energy_above_hull_meV_per_atom": 57, "magnetic_order": "none"}, "notes_on_the_results": {"notes": ["VASP then ran DD-RSH-CAM on five of the defect's structures and on the perfect cell, with the atoms held. Those are the states that were stable in r²SCAN or might become so, and the hybrid hasn't tested any other charge. The valence-band top is the perfect cell's highest level, moved by r²SCAN's step from its k-point to the true top, and the gap of 6.5 eV is DD-RSH-CAM's by our DFT code. DD-RSH-CAM's share of exact exchange falls from 100% at short range to 29% at long range, which is the inverse of the crystal's electronic permittivity, and is half way between at 0.3 Å.", "As the Fermi level rises through the gap, the defect's charge goes from +1 to −1, then −2, then −3. (+1/−1) lies 3.02 eV above the valence-band top and 3.44 eV below the conduction-band bottom. It takes more than one electron at once (negative U), and there the charge 0 lies 0.20 eV higher. (−1/−2) lies 5.43 eV above the valence-band top and 1.03 eV below the conduction-band bottom. (−2/−3) lies 5.78 eV above the valence-band top and 0.69 eV below the conduction-band bottom.", "Counting from the valence-band top, the study from r²SCAN's energies, in HSE06's gap of 5.0 eV, has (+1/−1) at 2.21 eV; (−1/−2) at 4.46 eV; (−2/−3) at 4.95 eV. That puts (+1/−1) 2.80 eV, (−1/−2) 0.55 eV and (−2/−3) 0.05 eV below HSE06's conduction-band bottom.", "At a charge of +1, it has 1 C at 1.22 Å, where N had 1 C at 1.22 Å. At a charge of −1, it has 1 C at 1.39 Å and 2 Be at 1.70 Å, where N had 1 C at 1.22 Å and 2 Be at 1.75 Å, and 2 C atoms have moved 0.7 Å off their sites. At a charge of −2, with one unpaired electron and 74% of the atoms' spin on two N and one C, it has 1 C at 1.44 Å and 2 Be at 1.64 Å, where N had 1 C at 1.22 Å and 2 Be at 1.75 Å, and 2 C atoms have moved 0.7 to 0.8 Å off their sites. At a charge of −3, it has 1 C at 1.54 Å and 2 Be at 1.60 Å, where N had 1 C at 1.22 Å and 2 Be at 1.75 Å, and 3 C atoms have moved 0.8 Å off their sites.", "At a charge of +1, DD-RSH-CAM leaves a force of 1.2 eV/Å, net of any in the perfect cell, on an atom, so that state might gain up to some tenths of an eV by relaxing.", "In the study in r²SCAN, the last electron at a charge of −2 and −3 is bound hardly more deeply, if at all, than one that traps itself in the perfect crystal, which gains perhaps 0.74 eV with its self-interaction avoided. So it may belong or pass to the host, and those charges may not be stable.", "The remaining notes are on the crystal's structure and ground state.", "The crystal lies 57 meV per atom above another structure of this formula, one from our own calculations in space group Cmc2_1."]}, "run_times": {"this_property": ["Our DFT code, r²SCAN DFPT permittivity and Born charges with their ground state (4 atoms, 243 k-points, further k-points of its own for the field's response): 7 s on 4 vCPUs (AMD EPYC).", "Our DFT code, RPA@r²SCAN dielectric matrix at one q-point with its ground state (4 atoms, 9 k-points, 339 empty bands, 150 eV screening cutoff): 4 s on 4 vCPUs (Intel Xeon).", "Our DFT code, DD-RSH-CAM single point (4 atoms, 147 k-points): 45 s on 16 vCPUs (Intel Xeon).", "Our DFT code, DD-RSH-CAM's screened stand-in single point with band energies (4 atoms, 147 k-points, bands at 4 k-points): 46 s on 16 vCPUs (Intel Xeon).", "Our DFT code, r²SCAN single point (4 atoms, 243 k-points): 4 s on 4 vCPUs (AMD EPYC).", "Our DFT code, HSE06 single point with band energies (4 atoms, 147 k-points, bands at 4 k-points): 41 s on 16 vCPUs (AMD EPYC).", "Our DFT code, r²SCAN single point with band energies (4 atoms, 512 k-points, bands at 4 k-points): 4 s on 4 vCPUs (AMD EPYC).", "Our DFT code, r²SCAN DFPT Γ-point phonons, permittivity and Born charges with their ground state (4 atoms, 243 k-points, further k-points of its own for the field's response): 11 s on 4 vCPUs (AMD EPYC).", "pydefect, finite-size charge corrections, 19 runs: 2 to 9 s each on 4 vCPUs (AMD EPYC), summing to 97 s.", "Its runs, timed or not, include those on the perfect crystal, and the semilocal search for the defect's structures."]}}